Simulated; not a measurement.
{"formula": "IrSi4P4", "space_group": "P1", "property": "orbital make-up of the electronic states", "method": {"name": "r²SCAN, with Löwdin's projections of the states", "program": "our DFT code", "known_error": "In our tests on 61 crystals, our DFT code and VASP agreed within 0.05 eV on a centre and 1 point on a share nine times in ten, but another choice of orbitals often changes a share by 10 to 60% of itself, and typically moves a centre by 0.1 eV, or by 0.3 for an early metal's d and 0.7 for a metal's p."}, "notes": ["Our DFT code projects the states on free atoms' orbitals, made orthogonal by Löwdin's method, and our own script averages over energy, so counts and shares are approximate.", "A shell's centre is the mean energy of the middle 80% of its filled states, over all its element's atoms, and its marks are the means around their 10% and 90% points. Its count includes its share of the bonds, so a formally empty shell has one too.", "Energies are from the Fermi level, and states are counted down to −12 eV, or −17 for Si 3p and P 3p. A shell may have gaps between its marks, so its centre is a mean and needn't be a level. Weight in a distant band can pull a mark far out, and the centre too.", "Densities of states are of both spins, and are converged to about 5%, except beside narrow peaks and in dips. Those at the Fermi level are averaged over about 0.1 eV, so beside a steep edge they take in its tail.", "The rest of the states lies in shells that aren't named, such as most elements' outer s, or in no orbital, as between the atoms. Most metals' empty p shells aren't projected on, so their neighbours' counts and shares take in part of that weight.", "These states are calculated without spin–orbit coupling, which would split Ir 5d."], "values": {"filled_shells": {"Ir 5d": {"electrons_per_atom": 8.0, "centre_eV": -4.77, "lower_mark_eV": -7.2, "upper_mark_eV": -3.0}, "Si 3p": {"electrons_per_atom": 2.5, "centre_eV": null, "lower_mark_eV": null, "upper_mark_eV": -3.0}, "P 3p": {"electrons_per_atom": 3.6, "centre_eV": -5.84, "lower_mark_eV": -10.0, "upper_mark_eV": -3.1}}, "states_at_the_fermi_level_per_eV_per_atom": 0.38, "mean_states_per_eV_per_atom_in_ranges_from_the_fermi_level": {"−1.5 to 0 eV": 0.074, "−0.3 to 0 eV": 0.29, "0 to 0.3 eV": 0.51, "0 to 1.5 eV": 0.57}, "shares_at_the_fermi_level_percent": {"Si 3p": 29, "P 3p": 19, "Ir 5d": 15, "the rest": 37}, "states_at_the_fermi_level_per_eV_per_atom_of_its_element": {"Ir 5d": 0.52, "Si 3p": 0.25, "P 3p": 0.16}}, "structure": {"cell": {"a": 4.952, "b": 5.688, "c": 6.163, "alpha": 84.43, "beta": 68.28, "gamma": 70.84}, "sites": [["Ir", "1a", 0, 0, 0], ["Si", "1a", 0.2274, 0.3574, 0.4318], ["Si", "1a", 0.3523, 0.5962, 0.8905], ["Si", "1a", 0.6699, 0.776, 0.2339], ["Si", "1a", 0.8393, 0.979, 0.6896], ["P", "1a", 0.1638, 0.0229, 0.3217], ["P", "1a", 0.3381, 0.2366, 0.7597], ["P", "1a", 0.6213, 0.4185, 0.1278], ["P", "1a", 0.7628, 0.648, 0.5737]], "relaxed_in": "r²SCAN", "starting_structure": "a calculated one from the Alexandria database"}, "ground_state": {"method": "r²SCAN", "program": "our DFT code", "energy_above_hull_meV_per_atom": 100, "magnetic_order": "none"}, "notes_on_the_results": {"notes": ["Part of Si 3p lies far down, among the s bands, which pull its lower mark down to −13.2 eV, and can pull its centre too, which comes out at −6.37 eV, so neither is given as a value.", "Within 1.5 eV of the Fermi level the density of states, per eV and atom and averaged over about 0.1 eV, is highest (0.63) at +0.40 eV. Unaveraged, it is under 0.002, as in a gap or a very light band, from about −2.34 to −0.54 eV."]}, "run_times": {"this_property": ["Our DFT code, r²SCAN single point with density of states (9 atoms, 336 k-points, 2,160-point k-mesh for the density of states): 62 s on 16 vCPUs (AMD EPYC)."]}}